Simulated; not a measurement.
{"formula": "Ca2IrGa12", "space_group": "P4/mmm", "property": "orbital make-up of the electronic states", "method": {"name": "r²SCAN, with Löwdin's projections of the states", "program": "our DFT code", "known_error": "In our tests on 61 crystals, our DFT code and VASP agreed within 0.05 eV on a centre and 1 point on a share nine times in ten, but another choice of orbitals often changes a share by 10 to 60% of itself, and typically moves a centre by 0.1 eV, or by 0.3 for an early metal's d and 0.7 for a metal's p."}, "notes": ["Our DFT code projects the states on free atoms' orbitals, made orthogonal by Löwdin's method, and our own script averages over energy, so counts and shares are approximate.", "A shell's centre is the mean energy of the middle 80% of its filled states, over all its element's atoms, and its marks are the means around their 10% and 90% points. Its count includes its share of the bonds, so a formally empty shell has one too.", "Energies are from the Fermi level, and states are counted down to −12 eV, or −17 for Ga 4s and Ga 4p. A shell may have gaps between its marks, so its centre is a mean and needn't be a level. Weight in a distant band can pull a mark far out, and the centre too.", "Densities of states are of both spins, and are converged to about 5%, except beside narrow peaks and in dips. Those at the Fermi level are averaged over about 0.1 eV, so beside a steep edge they take in its tail.", "The rest of the states lies in shells that aren't named, such as most elements' outer s, or in no orbital, as between the atoms. Most metals' empty p shells aren't projected on, so their neighbours' counts and shares take in part of that weight.", "The empty d shell of Ca is projected on for the shares, and not for the counts.", "The d shell of Ca is wide enough to take in part of the neighbours' states, so its weight at the Fermi level can be too high.", "These states are calculated without spin–orbit coupling, which would split Ir 5d."], "structure": {"cell": {"a": 4.218, "c": 16.186}, "sites": [["Ca", "2g", 0, 0, 0.2478], ["Ir", "1a", 0, 0, 0], ["Ga", "2h", 0.5, 0.5, 0.1847], ["Ga", "2h", 0.5, 0.5, 0.3355], ["Ga", "4i", 0, 0.5, 0.0872], ["Ga", "4i", 0, 0.5, 0.4238]], "relaxed_in": "r²SCAN", "starting_structure": "a calculated one from the Alexandria database"}, "values": {"filled_shells": {"Ir 5d": {"electrons_per_atom": 8.1, "centre_eV": -2.89, "lower_mark_eV": -5.2, "upper_mark_eV": -1.1}, "Ga 4s": {"electrons_per_atom": 1.1, "centre_eV": -6.69, "lower_mark_eV": -10.1, "upper_mark_eV": -2.3}, "Ga 4p": {"electrons_per_atom": 2.2, "centre_eV": -3.6, "lower_mark_eV": -8.5, "upper_mark_eV": -0.8}}, "states_at_the_fermi_level_per_eV_per_atom": 0.29, "mean_states_per_eV_per_atom_in_ranges_from_the_fermi_level": {"−1.5 to 0 eV": 0.39, "−0.3 to 0 eV": 0.27, "0 to 0.3 eV": 0.3, "0 to 1.5 eV": 0.27}, "shares_at_the_fermi_level_percent": {"Ga 4p": 66, "Ca 3d": 14, "Ga 4s": 11, "Ir 5d": 6, "the rest": 4}, "states_at_the_fermi_level_per_eV_per_atom_of_its_element": {"Ca 3d": 0.29, "Ir 5d": 0.27, "Ga 4s": 0.039, "Ga 4p": 0.24}}, "ground_state": {"method": "r²SCAN", "program": "our DFT code", "energy_above_hull_meV_per_atom": 17, "magnetic_order": "none"}, "notes_on_the_results": {"notes": ["Within 1.5 eV of the Fermi level the density of states, per eV and atom and averaged over about 0.1 eV, is highest (0.54) at −1.15 eV. Within 1.5 eV of the Fermi level it is lowest (0.16) at +0.50 eV.", "The remaining notes are on the crystal's structure and ground state.", "The crystal's relaxation began in space group P4/nbm with 30 atoms in the primitive cell, and ended within 0.03 Å of the higher symmetry of space group P4/mmm."]}, "run_times": {"this_property": ["Our DFT code, r²SCAN single point with density of states, 2 runs (15 atoms, 243 k-points, 1,024-point k-mesh for the density of states): 29 to 44 s each on 16 vCPUs (Intel Xeon).", "Of these, the runs added for the analysis of the shells (methods run: r²SCAN) used 7.7 vCPU-minutes.", "Of these, the runs added for the analysis of the Fermi level (methods run: r²SCAN) used 12 vCPU-minutes.", "A calculation may also rest on runs that weren't added for it."]}}